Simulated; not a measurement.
{"formula": "LiTaO3", "space_group": "R3c", "property": "sound speeds, the Debye temperature, and rough estimates of the thermal conductivity", "method": {"name": "Christoffel's equation for sound, starting from the crystal as relaxed in optB88-vdW", "program": "VASP 6.6.1", "run_in": "optB88-vdW", "by_quantity": ["Debye temperature, longitudinal speed of sound, transverse speed of sound: optB88-vdW, from the elastic constants"], "in_general": "The elastic constants, from strained cells in the ground state's own method, give the speeds and the Debye temperature. Cahill's model gives the conductivity of a glass, and Slack's formula a rough one for the crystal, with no scattering calculated and the anharmonicity guessed from Poisson's ratio. In our test on 51 measured crystals, with r²SCAN's elastic constants, Slack's was typically off by a factor of 2.6, either way. The ground state's own program gives the stresses. Our own scripts fit the elastic constants to them, and apply the published formulas."}, "structure": {"cell": {"a": 5.16, "c": 13.876}, "sites": [["Li", "6a", 0, 0, 0], ["Ta", "6a", 0, 0, 0.218], ["O", "18b", 0.045, 0.3434, 0.2876]], "relaxed_in": "optB88-vdW", "starting_structure": "a measured one from the Crystallography Open Database"}, "values": {"longitudinal_sound_speed_of_a_polycrystal_in_km/s": 5.83, "shear_sound_speed_of_a_polycrystal_in_km/s": 3.48, "Debye_mean_of_the_sound_speeds_in_km/s": 3.85, "highest_sound_speed_in_any_direction_in_km/s": 6.08, "lowest_sound_speed_in_any_direction_in_km/s": 3.33, "acoustic_impedance_of_a_polycrystal_in_MRayl": 42.9, "Debye_temperature_from_the_elastic_constants_in_K": 520, "least_lattice_thermal_conductivity_at_300_K_by_Cahill's_model_in_W/(m_K)": 1.24, "lattice_thermal_conductivity_at_300_K_by_Slack's_formula_in_W/(m_K)": 17.8}, "notes_on_the_results": {"notes": ["Sound, from the elastic constants by VASP's optB88-vdW: in a polycrystal 5.83 km/s lengthwise and 3.48 in shear, from a bulk modulus of 132 GPa, a shear modulus of 88.8 GPa and a density of 7.34 g/cm³. Its acoustic impedance is 42.9 MRayl.", "The three waves' speeds in km/s are 5.67, 3.70 and 3.34 along a; 6.06, 3.55 and 3.55 along c. Over all directions they range from 3.33 to 6.08.", "Debye temperature: 520 K, from a mean speed of 3.85 km/s, which is over the single crystal's directions and weights the slowest waves most.", "Cahill's model gives 1.24 W/(m K) at 300 K for the conductivity that its lattice would have as a glass, which is roughly the least that it could have.", "Slack's formula gives 18 W/(m K) at 300 K, for 10 atoms in the primitive cell and a Grüneisen parameter of 1.38, which is only guessed from Poisson's ratio, 0.22. No scattering of phonons was calculated."]}, "run_times": {"this_calculation": ["The learned potential PET-OMat, finite-difference Hessian to precondition DFT's relaxation, 5 runs (10 atoms): 10 to 12 s each on 4 vCPUs (AMD EPYC), summing to 56 s.", "VASP, optB88-vdW relaxation in a fixed cell for the elastic constants, 5 runs (10 atoms, 6×6×6 k-mesh): from 80 s (2 steps) to 6.0 min (3 steps) on 16 vCPUs, summing to 22 min.", "Together these used 6.0 vCPU-hours."]}}